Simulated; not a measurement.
{"formula": "Ca3Al2Si3O12", "space_group": "Ia-3d", "property": "relaxed structure and ground state", "method": {"name": "r²SCAN+rVV10", "program": "dft", "in_general": "The crystal is relaxed with density functional theory in a plane-wave PAW code, using r²SCAN+rVV10, with spin. That is r²SCAN, a meta-GGA functional, with the nonlocal rVV10 term for dispersion forces. DFT starts from a learned potential's guess (PET-MAD or PET-OMat) where that lies near the starting structure, and from the starting structure too where the guess goes far. A few collinear magnetic orders are tried wherever a moment survives, and the relaxation keeps the starting symmetry unless such an order lowers it. All this is at 0 K, for perfectly ordered crystals, without zero-point energy, spin–orbit coupling or a Hubbard U."}, "values": {"volume_Å3_per_atom": 10.31, "density_g_per_cm3": 3.63, "formation_energy_eV_per_atom": -3.375, "cohesive_energy_eV_per_atom": 6.51, "band_gap_eV": 5.86, "least_direct_gap_eV": 5.86, "magnetic_order": "none"}, "structure": {"cell": {"a": 11.816}, "sites": [["Ca", "24c", 0.125, 0, 0.25], ["Al", "16a", 0, 0, 0], ["Si", "24d", 0.375, 0, 0.25], ["O", "96h", 0.0382, 0.0455, 0.6511]], "relaxed_in": "r²SCAN+rVV10", "starting_structure": "a measured one from the Crystallography Open Database", "before_relaxation": {"space_group": "Ia-3d", "cell": {"a": 11.847}, "sites": [["Ca", "24c", 0.125, 0, 0.25], ["Al", "16a", 0, 0, 0], ["Si", "24d", 0.375, 0, 0.25], ["O", "96h", 0.0382, 0.0453, 0.6514]]}}, "measured": ["Measured at 293 K: a = 11.847 Å (Geiger and Armbruster, American Mineralogist 82, 740, 1997; COD 9001868). The relaxed volume is 0.8% smaller. In the measured cell, the relaxed fractional coordinates put every atom within 0.01 Å of its measured place."], "notes_on_the_results": {"notes": ["Relaxed Ca₃Al₂Si₃O₁₂: space group Ia-3d, 80 atoms in the primitive cell, 10.31 Å³ per atom, 3.63 g/cm³", "Neighbours: Ca has 8 O (4 at 2.32 and 4 at 2.48 Å). Al has 6 O at 1.92 Å [AlO₆ octahedron]. Si has 4 O at 1.65 Å [SiO₄ tetrahedron, angles 103 to 113°]. O has 1 Si at 1.65 Å, 1 Al at 1.92 Å (Si–O–Al 136°) and 2 Ca at 2.32 and 2.48 Å. The shortest Ca–Si distance is 2.95 Å, Ca–Al 3.30 Å, Al–Si 3.30 Å, Ca–Ca 3.62 Å and Si–Si 3.62 Å.", "Formation energy: −3.375 eV per atom, from fcc Ca (space group Fm-3m), fcc Al (space group Fm-3m), Si (space group Fd-3m) and O₂ molecules.", "Magnetism: no moments survive from a start with parallel spins.", "Band gap (r²SCAN+rVV10): 5.86 eV, direct, at Γ."]}, "run_times": {"this_calculation": ["The learned potential PET-MAD, first guess at the structure, which DFT may not use (80 atoms): 11 s on 4 vCPUs (Intel Xeon).", "r²SCAN+rVV10 single point, 2 runs (80 atoms): 16 s (3×3×3 k-mesh, spin-polarised) and 21 s (4×4×4 k-mesh) on 16 vCPUs.", "r²SCAN+rVV10 relaxation (80 atoms, 3×3×3 k-mesh, 5 steps): 14 s on 16 vCPUs (AMD EPYC).", "r²SCAN+rVV10 single point with band energies, 3 runs (80 atoms, 3×3×3 k-mesh): from 14 s (bands at 8 k-points) to 23 s (bands at 2 k-points) on 16 vCPUs, summing to 55 s.", "Together these used 29 vCPU-minutes."]}}